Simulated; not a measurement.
{"formula": "RbTl2ReF8", "space_group": "P2/m", "property": "magnetic ground state among collinear orders", "method": {"name": "r²SCAN", "program": "dft", "known_error": "On insulators without a U in our tests, it told rightly whether a magnet has a net moment or is an antiferromagnet in 124 of 135, missed measured ordered moments by 0.4 μB on average, and gave an order to 9 of 22 that really have none. Its competing phases and elements may have used any of our builds. Put on one zero, their energies agreed within 0.13 meV per atom in nine of ten, but about one magnetic run in fifty ended in another state."}, "notes": ["The moments are spins alone, and a site's is that within a sphere whose radius is about 0.4 of its atom's shortest bond. That holds only a third to three quarters of a 4d or 5d ion's spin.", "A label such as F2 counts that element's sites, in the structure's order.", "The values with spin–orbit coupling rest on a further run, with no atom moved and the spins started along c. All the others leave it out.", "The magnetic orders were compared without spin–orbit coupling, which is strong on Re, and can change which is lowest."], "caution": "Some of these results are doubtful; see the notes after them.", "structure": {"cell": {"a": 4.677, "b": 8.223, "c": 6.523, "beta": 95.96}, "sites": [["Rb", "1a", 0, 0, 0], ["Tl", "2l", 0.5, 0.234, 0.5], ["Re", "1b", 0, 0.5, 0], ["F", "2m", 0.4884, 0, 0.7273], ["F", "2n", 0.3532, 0.5, 0.1626], ["F", "4o", 0.1129, 0.3272, 0.8302]], "relaxed_in": "r²SCAN", "starting_structure": "a calculated one from the Alexandria database"}, "values": {"magnetic_order": "antiferromagnetic", "kind_of_order_is_decided_in_this_method": true, "net_moment_μB_per_formula_unit": 0.0, "site_moments_μB": {"Re": [0.9, -0.9], "F2": [0.04, -0.04], "F3": [0.06, -0.06]}, "with_spin_orbit": {"sizes_of_spin_moments_μB": {"Re": 0.87}}, "without_it_on_the_same_k_points": {"sizes_of_spin_moments_μB": {"Re": 0.9}}, "list_of_orders": [{"order": "the ground state's order (spins opposed in all of the Re–Re pairs at 4.68 Å, none at 6.52 Å and all at 8.22 Å)", "energy_meV_per_magnetic_atom": -1.0}, {"order": "spins opposed in all of the Re–Re pairs at 4.68 Å, none at 6.52 Å and none at 8.22 Å", "energy_meV_per_magnetic_atom": -0.9}, {"order": "spins opposed in all of the Re–Re pairs at 4.68 Å, all at 6.52 Å and all at 8.22 Å", "energy_meV_per_magnetic_atom": -0.8}, {"order": "spins opposed in all of the Re–Re pairs at 4.68 Å, all at 6.52 Å and none at 8.22 Å", "energy_meV_per_magnetic_atom": -0.7}, {"order": "parallel spins", "energy_meV_per_magnetic_atom": 0}]}, "ground_state": {"method": "r²SCAN", "program": "dft", "energy_above_hull_meV_per_atom": 72}, "notes_on_the_results": {"notes": ["By their coarse meshes of k-points, the list's energies can be several meV off.", "Spins are opposed in all of the Re–Re pairs at 4.68 Å and in none at 6.52 Å. The spins form alternating (110) layers, 4.0 Å apart.", "This is the lowest state found from nine collinear starts. The list's distances and energies, per Re, are from rougher runs with fewer k-points, on the structure relaxed from parallel spins. With the full k-points, and relaxed only where that promised a gain, this state lies 1.0 meV per Re below parallel spins. Relaxing this order promised next to no gain, so its structure is the one to which the parallel start relaxed. The list leaves out further states, from −0.5 up.", "Without a U, the gap in r²SCAN of a compound with moments on an open d shell can be several times too narrow."]}}